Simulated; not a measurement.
{"series": "NH3* + Br* → NH2* + HBr* on Mo(110)", "what_changes": "the layer that covers the face", "about": "These values are gathered from the members' own records, and the series may have further members that aren't given here. A pair of members is compared in the methods that have both. The methods disagree on it if two put it in opposite orders, each by more than any stated margin, and it's otherwise too close to tell if one is within that margin. Signs are counted likewise. A percentage is null where the mean size is within the margin. Agreement between methods doesn't show that they're right.", "quantities": [{"quantity": "the top above the reactants, in eV", "methods_and_checks": ["Plane-wave PAW DFT. rev-vdW-DF2 made the structures and vibrations, from starts that learned potentials proposed, and r²SCAN+rVV10, optB88-vdW and RPBE are single points on those structures. optB88-vdW is close kin to rev-vdW-DF2, so their agreement shows little. RPBE has no dispersion, so it binds large fragments too weakly, to the slab and to each other. A star marks what is adsorbed. Energies are electronic, with no zero-point energy unless they say so. PET-MAD ran with D3 dispersion. A covered cell keeps its whole layer, and no barrier to getting through that is counted. Against 15 barriers of small molecules on Ru, Rh, Ir and NiAl, derived from measurements (three are those of functionals that match molecular beams, one of them RPBE), the mean absolute error was 0.41 eV (46% of the mean size) in rev-vdW-DF2, 0.50 (55%) in r²SCAN+rVV10, 0.35 (39%) in optB88-vdW and 0.16 (18%) in RPBE. On average rev-vdW-DF2 put the 7 from the gas 0.56 eV (77%) too low, the 5 splittings on the surface 0.29 eV (31%) too low and the 3 recombinations 0.28 eV (22%) too high. In rev-vdW-DF2, 29 differences between them of over 0.2 eV (0.87 on average) were 58% off, and 86% had the right sign. So rev-vdW-DF2 missed our pass mark (0.2 eV and 25%, with differences under 50% off and 85% right in sign). RPBE met it. Trends between faces are barely tested. No measured case had a halogen, a precursor or a large ligand, or was on Mo or a silicide. That check is of clean faces. Among spectators only two values were checked, water's binding among O on Ru and CO's barrier to burning among O on Rh (with 0.44 of a layer, against the measured 0.5), and the mean absolute error was 0.18 eV (20% of the mean size) in rev-vdW-DF2, 0.33 (37%) in r²SCAN+rVV10, 0.18 (21%) in optB88-vdW and 0.27 (30%) in RPBE. These are too few for a pass."], "members": [{"member": "Br*, 4 in the cell, or 3.6 a nm²", "rev-vdW-DF2": 1.8, "r²SCAN+rVV10": 1.92, "optB88-vdW": 1.83, "RPBE": 1.89}, {"member": "Br*, 7 in the cell, or 6.2 a nm²", "note": "Its own record lists doubts.", "rev-vdW-DF2": 2.19, "r²SCAN+rVV10": 2.33, "optB88-vdW": 2.22, "RPBE": 1.96}], "agreement": {"margin": 0.05, "all methods but RPBE": {"on_each_member's_sign": {"agree": 2, "disagree": 0}, "on_each_pair's_order": {"agree": 1, "disagree": 0}}, "all methods": {"on_each_member's_sign": {"agree": 2, "disagree": 0}, "on_each_pair's_order": {"agree": 1, "disagree": 0}}, "r²SCAN+rVV10 against rev-vdW-DF2": {"on_each_member's_sign": {"agree": 2, "disagree": 0}, "on_each_pair's_order": {"agree": 1, "disagree": 0}, "mean_difference": 0.13, "mean_absolute_difference_as_percent_of_the_mean_size": 6.5, "mean_absolute_difference_in_changes_between_members_as_percent_of_their_mean_size": 5.1}, "optB88-vdW against rev-vdW-DF2": {"on_each_member's_sign": {"agree": 2, "disagree": 0}, "on_each_pair's_order": {"agree": 1, "disagree": 0}, "mean_difference": 0.03, "mean_absolute_difference_as_percent_of_the_mean_size": 1.5, "mean_absolute_difference_in_changes_between_members_as_percent_of_their_mean_size": 0.0}, "RPBE against rev-vdW-DF2": {"on_each_member's_sign": {"agree": 2, "disagree": 0}, "on_each_pair's_order": {"agree": 1, "disagree": 0}, "mean_difference": -0.07, "mean_absolute_difference_as_percent_of_the_mean_size": 8.0, "mean_absolute_difference_in_changes_between_members_as_percent_of_their_mean_size": 82.1}}}]}